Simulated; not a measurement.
{"formula": "V2O3F", "space_group": "Cmcm", "property": "infrared spectrum", "method": {"name": "r²SCAN+U (U = 1 eV on V), from the harmonic vibrations at Γ and the Born charges, with those charges from Berry phases, and with the electronic permittivity in HSE06", "program": "dft", "known_error": "In our tests of r²SCAN on 200 measured infrared and Raman lines of 41 crystals, half of the frequencies were within 1.6% and nine in ten within 7%, soft ones worst, but no intensity was compared with a measurement; none of those tests was on a magnet."}, "notes": ["In our tests HSE06's electronic permittivity was 5% below the measured one in MnO, and 7 to 25% below PBEsol+U's in four oxides.", "By symmetry, the optical modes are 4Ag + 5B1g + 2B2g + 4B3g, seen in Raman spectra alone; 6B1u + 6B2u + 4B3u, seen in infrared spectra alone; and 2Au, seen in neither.", "Only a few kinds of bond are examined in naming a mode's motion, so it may also stretch others.", "The magnetic order has less symmetry than the atoms, and the modes are averaged over its domains, so any splitting that it causes is left out.", "The lines are at their harmonic, transverse frequencies. Stability away from Γ wasn't calculated. Intensities are areas, averaged over directions and for a mole of the formula as it's written. A relative one has the largest as 100, and is null where symmetry forbids the line. Brackets give the direction of the field that is absorbed. Only the main shares of the kinetic energy are given.", "The remaining notes are on the crystal's structure and ground state.", "In our tests on oxides, the gap in r²SCAN with a U missed measured ones by 0.5 eV on average, and was about as often too wide as too narrow.", "r²SCAN+U can choose the wrong magnetic order, or give one to a crystal that really has none."], "caution": "Some of these results are doubtful; see the notes after them.", "structure": {"cell": {"a": 6.281, "b": 7.183, "c": 5.753}, "sites": [["V", "4a", 0, 0, 0], ["V", "4c", 0, 0.435, 0.25], ["O", "4c", 0, 0.1946, 0.25], ["O", "8e", 0.3087, 0, 0], ["F", "4c", 0, 0.8103, 0.25]], "relaxed_in": "r²SCAN+U (U = 1 eV on V)", "starting_structure": "a calculated one from the Materials Project"}, "values": {"infrared_active_lines": 16, "strongest_line_cm-1": 728, "its_intensity_km_per_mol": 1600, "total_intensity_km_per_mol": 6236, "highest_polar_longitudinal_frequency_cm-1": 917, "lines": [{"frequency_cm-1": 124, "symmetry": "B1g", "relative_intensity": null, "raman_active": true, "kinetic_energy": "O 64%, F 31%"}, {"frequency_cm-1": 199, "symmetry": "B1u (∥ c)", "relative_intensity": 2, "raman_active": false, "kinetic_energy": "V 76%, F 19%"}, {"frequency_cm-1": 223, "symmetry": "B2u (∥ b)", "relative_intensity": 0, "raman_active": false, "kinetic_energy": "V 53%, F 38%"}, {"frequency_cm-1": 225, "symmetry": "B1u (∥ c)", "relative_intensity": 0, "raman_active": false, "kinetic_energy": "V 83%, O 17%"}, {"frequency_cm-1": 225, "symmetry": "B1g", "relative_intensity": null, "raman_active": true, "kinetic_energy": "F 63%, O 32%"}, {"frequency_cm-1": 239, "symmetry": "B3u (∥ a)", "relative_intensity": 5, "raman_active": false, "kinetic_energy": "F 87%"}, {"frequency_cm-1": 263, "symmetry": "B2g", "relative_intensity": null, "raman_active": true, "kinetic_energy": "O 100%"}, {"frequency_cm-1": 267, "symmetry": "Au", "relative_intensity": null, "raman_active": false, "kinetic_energy": "V 93%"}, {"frequency_cm-1": 268, "symmetry": "B1g", "relative_intensity": null, "raman_active": true, "kinetic_energy": "V 79%, O 20%"}, {"frequency_cm-1": 286, "symmetry": "Ag", "relative_intensity": null, "raman_active": true, "kinetic_energy": "V 79%, O 21%"}, {"frequency_cm-1": 289, "symmetry": "B1u (∥ c)", "relative_intensity": 0, "raman_active": false, "kinetic_energy": "O 96%"}, {"frequency_cm-1": 304, "symmetry": "B3u (∥ a)", "relative_intensity": 17, "raman_active": false, "kinetic_energy": "O 84%, V 15%"}, {"frequency_cm-1": 319, "symmetry": "B3g", "relative_intensity": null, "raman_active": true, "kinetic_energy": "F 76%, O 23%"}, {"frequency_cm-1": 334, "symmetry": "B2u (∥ b)", "relative_intensity": 21, "raman_active": false, "kinetic_energy": "O 54%, V 44%"}, {"frequency_cm-1": 375, "symmetry": "B1g", "relative_intensity": null, "raman_active": true, "kinetic_energy": "O 93%"}, {"frequency_cm-1": 378, "symmetry": "B2u (∥ b)", "relative_intensity": 0, "raman_active": false, "kinetic_energy": "V 65%, O 34%"}, {"frequency_cm-1": 390, "symmetry": "Ag", "relative_intensity": null, "raman_active": true, "kinetic_energy": "F 99%"}, {"frequency_cm-1": 392, "symmetry": "B3u (∥ a)", "relative_intensity": 37, "raman_active": false, "kinetic_energy": "V 82%, O 18%", "motion": "stretches V–O"}, {"frequency_cm-1": 406, "symmetry": "B3g", "relative_intensity": null, "raman_active": true, "kinetic_energy": "V 53%, O 32%"}, {"frequency_cm-1": 427, "symmetry": "B1u (∥ c)", "relative_intensity": 4, "raman_active": false, "kinetic_energy": "F 53%, O 28%, V 19%"}, {"frequency_cm-1": 455, "symmetry": "B1u (∥ c)", "relative_intensity": 10, "raman_active": false, "kinetic_energy": "O 57%, V 27%, F 17%", "motion": "stretches V–O"}, {"frequency_cm-1": 475, "symmetry": "B1g", "relative_intensity": null, "raman_active": true, "kinetic_energy": "O 91%", "motion": "stretches V–O"}, {"frequency_cm-1": 493, "symmetry": "B2g", "relative_intensity": null, "raman_active": true, "kinetic_energy": "O 100%", "motion": "stretches V–O"}, {"frequency_cm-1": 504, "symmetry": "Au", "relative_intensity": null, "raman_active": false, "kinetic_energy": "O 93%", "motion": "stretches V–O"}, {"frequency_cm-1": 507, "symmetry": "B1u (∥ c)", "relative_intensity": 83, "raman_active": false, "kinetic_energy": "O 70%, V 30%", "motion": "stretches V–O"}, {"frequency_cm-1": 510, "symmetry": "B3g", "relative_intensity": null, "raman_active": true, "kinetic_energy": "O 51%, V 41%"}, {"frequency_cm-1": 529, "symmetry": "B2u (∥ b)", "relative_intensity": 6, "raman_active": false, "kinetic_energy": "F 47%, V 45%"}, {"frequency_cm-1": 547, "symmetry": "B3u (∥ a)", "relative_intensity": 97, "raman_active": false, "kinetic_energy": "O 66%, V 33%", "motion": "stretches V–O"}, {"frequency_cm-1": 609, "symmetry": "B2u (∥ b)", "relative_intensity": 6, "raman_active": false, "kinetic_energy": "O 86%", "motion": "stretches V–O"}, {"frequency_cm-1": 668, "symmetry": "Ag", "relative_intensity": null, "raman_active": true, "kinetic_energy": "O 88%", "motion": "stretches V–O"}, {"frequency_cm-1": 683, "symmetry": "B3g", "relative_intensity": null, "raman_active": true, "kinetic_energy": "O 94%", "motion": "stretches V–O"}, {"frequency_cm-1": 728, "symmetry": "B2u (∥ b)", "relative_intensity": 100, "raman_active": false, "kinetic_energy": "O 80%, V 19%", "motion": "stretches V–O"}, {"frequency_cm-1": 821, "symmetry": "Ag", "relative_intensity": null, "raman_active": true, "kinetic_energy": "O 90%", "motion": "stretches V–O"}]}, "ground_state": {"method": "r²SCAN+U", "program": "dft", "energy_above_hull_meV_per_atom": 0, "magnetic_order": "antiferromagnetic"}, "notes_on_the_results": {"notes": ["The second strongest line, at 547 cm⁻¹, is 97% as strong as the strongest, so a small error could make them change places.", "The Born charges, as means over directions and each element's atoms, are 4.09 for V, −2.32 for O and −1.23 for F. A line's dipole needn't follow from the mean Born charges, since their principal values run from 2.48 to 5.46 for V, from −4.63 to −0.81 for O and from −1.59 to −0.75 for F.", "The remaining notes are on the crystal's structure and ground state.", "In its magnetic order, a distortion shifts atoms by up to 0.01 Å, which is averaged out in the structure that is given."]}, "run_times": {"this_property": ["r²SCAN+U finite-difference Γ-point phonons with their ground state (24 atoms, 96 k-points, spin-polarised): 33 min on 16 vCPUs (Intel Xeon).", "r²SCAN+U single point with Berry-phase polarisation, 37 runs (24 atoms, 224 k-points, spin-polarised): 60 s to 4.1 min each on 16 vCPUs (Intel Xeon), summing to 96 min.", "HSE06 single point (24 atoms, 36 k-points, spin-polarised): 13 min on 16 vCPUs (Intel Xeon).", "HSE06 DFPT permittivity and Born charges with their ground state (24 atoms, 36 k-points, further k-points of its own for the field's response, spin-polarised): 12 min on 32 vCPUs (Intel Xeon).", "Together these used 44 vCPU-hours."]}}